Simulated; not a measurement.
{"formula": "Sb3PoO9", "space_group": "Cmcm", "property": "magnetic ground state among collinear orders", "method": {"name": "r²SCAN", "program": "dft", "known_error": "On insulators without a U in our tests, it told rightly whether a magnet has a net moment or is an antiferromagnet in 124 of 135, missed measured ordered moments by 0.4 μB on average, and gave an order to 9 of 22 that really have none."}, "notes": ["The moments are spins alone, and a site's is that within a sphere whose radius is about 0.4 of its atom's shortest bond.", "The values with spin–orbit coupling rest on a further run, with no atom moved and the spins started along c. All the others leave it out.", "Nearly all the compounds of Po from which the hull is built are copies of like elements' compounds, so a missing competing phase is likelier than usual.", "The ground state's band edges weren't searched for again with spin–orbit coupling, so its gap with that may be too wide. The ground state's two gaps alone don't show whether spin–orbit coupling has inverted the bands.", "Without spin–orbit coupling, the gap in r²SCAN of a compound of Pb, Bi or Po can be far wider than the real one, as it is in PbTe and Bi₂Te₃.", "With spin–orbit coupling a gap in r²SCAN is usually too narrow, unless the bands are inverted, so it needn't be nearer the real one than the gap without."], "caution": "Some of these results are doubtful; see the notes after them.", "values": {"magnetic_order": "antiferromagnetic", "kind_of_order_is_decided_in_this_method": true, "net_moment_μB_per_formula_unit": 0.0, "site_moments_μB": {"Po": [0.18, -0.18]}, "with_spin_orbit": {"sizes_of_spin_moments_μB": {"Po": 0.16}}, "without_it_on_the_same_k_points": {"sizes_of_spin_moments_μB": {"Po": 0.18}}, "list_of_orders": [{"order": "the ground state's order (spins opposed in half of the Po–Po pairs at 5.51 Å, half at 6.76 Å and none at 6.93 Å)", "energy_meV_per_magnetic_atom": -15.9}, {"order": "spins opposed in all of the Po–Po pairs at 5.51 Å, none at 6.76 Å and all at 6.93 Å", "energy_meV_per_magnetic_atom": -15.7}, {"order": "spins opposed in none of the Po–Po pairs at 5.51 Å, all at 6.76 Å and all at 6.93 Å", "energy_meV_per_magnetic_atom": -15.4}, {"order": "spins opposed in all of the Po–Po pairs at 5.51 Å, half at 6.76 Å and half at 6.93 Å", "energy_meV_per_magnetic_atom": -14.7}, {"order": "parallel spins", "energy_meV_per_magnetic_atom": 0}]}, "structure": {"cell": {"a": 6.497, "b": 8.89, "c": 11.759}, "sites": [["Sb", "4a", 0, 0, 0], ["Sb", "8f", 0, 0.3709, 0.0909], ["Po", "4c", 0, 0.7068, 0.25], ["O", "4c", 0, 0.4462, 0.25], ["O", "8f", 0, 0.1593, 0.1183], ["O", "8f", 0, 0.4, 0.5766], ["O", "16h", 0.1969, 0.1177, 0.595]], "relaxed_in": "r²SCAN", "starting_structure": "a guess, made by putting other elements into another crystal's structure, with its cell estimated from like compounds, by learned potentials and a fit to DFT's volumes"}, "ground_state": {"method": "r²SCAN", "program": "dft", "energy_above_hull_meV_per_atom": 49}, "notes_on_the_results": {"notes": ["By their coarse meshes of k-points, the list's energies can be several meV off.", "The crystal's relaxation moved far from the starting structure.", "Spins are opposed in half of the Po–Po pairs at 5.51 Å and in all at 6.50 Å. The spins form (110) layers 2.2 to 3.1 Å apart, two up and two down.", "This is the lowest state found from ten collinear starts. The list's distances and energies, per Po, are from rougher runs with fewer k-points, on the structure relaxed from parallel spins. With the full k-points, and relaxed only where that promised a gain, this state lies 15.9 meV per Po below parallel spins. Relaxing this order promised next to no gain, so its structure is the one to which the parallel start relaxed. The list leaves out further states, from −13.8 up."]}}